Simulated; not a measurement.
{"formula": "Al(IO3)3", "space_group": "P6_3", "property": "Seebeck coefficient against doping and temperature", "of": {"carriers": "holes"}, "method": {"name": "Boltzmann equation at a constant relaxation time, on r²SCAN's bands with spin–orbit coupling", "program": "The DFT code and BoltzTraP2 26.3.1", "known_error": "In our only tests with gaps over 1 eV in r²SCAN, on three oxides and TiCoSb, whose gaps reach 2.2 eV, it fell short of all 14 measured coefficients, typically by a third."}, "notes": ["BoltzTraP2 interpolated the bands from 33 k-points that symmetry leaves distinct, and misses further points near the edges by about 4 meV.", "Each mass is that of one parabolic band with as many holes and the same conductivity or Seebeck coefficient.", "The values without an axis are for grains of all orientations side by side.", "While one sign of carrier conducts, the coefficient depends on how the relaxation time changes with energy, and not on its length. The second set of values has scattering in proportion to the density of states, which in doped crystals missed measurements by more, nearly always falling short, and sometimes had the wrong sign.", "Doping only moves the Fermi level in the static crystal's bands, which is crude at 10²¹ per cm³. Phonon drag and polarons are left out, and whether the crystal can be so doped or so heated isn't calculated.", "The remaining notes are on the crystal's structure and ground state.", "The gap in r²SCAN is typically 20 to 30% too narrow, by our tests."], "caution": "Some of these results are doubtful; see the notes after them.", "structure": {"cell": {"a": 9.018, "c": 5.25}, "sites": [["Al", "2b", "1/3", "2/3", 0], ["I", "6c", 0.0226, 0.3355, 0.6416], ["O", "6c", 0.0423, 0.2161, 0.8982], ["O", "6c", 0.132, 0.5498, 0.7941], ["O", "6c", 0.1935, 0.7103, 0.2218]], "relaxed_in": "r²SCAN", "starting_structure": "a calculated one from the Materials Project"}, "values": {"net_doping_per_cm3": [1e+18, 1e+19, 1e+20, 1e+21], "seebeck_coefficient_microvolt_per_K": {"300 K": [767, 569, 370, 164], "600 K": [805, 606, 408, 207], "900 K": [840, 642, 444, 246]}, "seebeck_coefficient_with_scattering_by_density_of_states_microvolt_per_K": {"300 K": [792, 593, 394, 187], "600 K": [814, 615, 416, 214], "900 K": [842, 643, 445, 246]}, "seebeck_coefficient_by_axis_microvolt_per_K": {"a": {"300 K": [755, 556, 357, 152], "600 K": [796, 598, 399, 199], "900 K": [830, 631, 433, 234]}, "c": {"300 K": [772, 574, 375, 168], "600 K": [808, 609, 411, 210], "900 K": [844, 646, 447, 249]}}, "conductivity_over_relaxation_time_1e18_per_ohm_m_s": {"300 K": [0.0026, 0.026, 0.25, 2.4], "600 K": [0.0018, 0.018, 0.17, 1.6], "900 K": [0.0014, 0.014, 0.13, 1.3]}, "conductivity_over_relaxation_time_by_axis_1e18_per_ohm_m_s": {"a": {"300 K": [0.0011, 0.011, 0.11, 0.96], "600 K": [0.0007, 0.007, 0.069, 0.63], "900 K": [0.00052, 0.0052, 0.051, 0.48]}, "c": {"300 K": [0.0055, 0.055, 0.54, 5.1], "600 K": [0.0039, 0.039, 0.38, 3.6], "900 K": [0.003, 0.03, 0.3, 2.9]}}, "fermi_level_below_the_valence_band_top_eV": {"300 K": [-0.19, -0.13, -0.07, 0.0], "600 K": [-0.42, -0.3, -0.18, -0.05], "900 K": [-0.65, -0.47, -0.3, -0.11]}, "conductivity_mass_in_electron_masses": {"300 K": [11, 11, 11, 12], "600 K": [16, 16, 16, 17], "900 K": [21, 21, 21, 22]}, "seebeck_mass_in_electron_masses": {"300 K": [8.3, 8.3, 8.2, 6.9], "600 K": [5.6, 5.6, 5.5, 5.1], "900 K": [4.9, 4.9, 4.9, 4.7]}, "highest_power_factor_over_relaxation_time_1e10_W_per_m_K2_s": {"300 K": 6.5, "600 K": 6.9, "900 K": 7.7}, "doping_at_that_power_factor_per_cm3": {"300 K": 7e+20, "600 K": 1e+21, "900 K": 1e+21}, "seebeck_coefficient_at_that_power_factor_microvolt_per_K": {"300 K": 199, "600 K": 207, "900 K": 246}, "gap_of_these_bands_eV": 3.92}, "ground_state": {"method": "r²SCAN", "program": "dft", "energy_above_hull_meV_per_atom": 0, "magnetic_order": "none"}, "notes_on_the_results": {"notes": ["The holes are so heavy that they may hop rather than move in bands, which the calculation assumes.", "The bands have a gap of 3.92 eV, against a gap of 4.00 eV without spin–orbit coupling.", "Within 0.3 eV of their top, the valence bands have maxima at M (one valley) and at K (one valley, 0.10 eV lower). Valleys with a barrier of under 15 meV between them count as one.", "The highest power factor is sought among the dopings of 10¹⁷ to 10²¹ per cm³ that give the coefficient the carriers' own sign, and leave the Fermi level within 0.5 eV of the gap. At 600 and 900 K it is still rising at one of those limits.", "The remaining notes are on the crystal's structure and ground state.", "An estimate puts this formula's other structure higher. It rests on a stored DFT result in the DFT code's r²SCAN+rVV10, shifted by a fit to the scale of the DFT code's r²SCAN. Only the shift depends on a structure that a learned potential relaxed."]}, "run_times": {"this_property": ["r²SCAN+SOC single point with band energies, 3 runs (26 atoms, 45 k-points): from 18 s (bands at 3 k-points) to 2.2 min (bands at 54 k-points) on 16 vCPUs (Intel Xeon), summing to 3.2 min.", "BoltzTraP2, band interpolation and Boltzmann transport (26 atoms, 50 bands, 33 irreducible k-points): 8 s on 4 vCPUs (AMD EPYC).", "BoltzTraP2, band interpolation and search for valleys (26 atoms, 50 bands, 33 irreducible k-points): 2 s on 4 vCPUs (AMD EPYC).", "Together these used 52 vCPU-minutes."]}}